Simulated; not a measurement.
{"material": "TiN on ZnTe(110)", "family": "semiconductors under one contact", "design": {"semiconductor": "ZnTe", "face": "(110)", "contact": "TiN"}, "name": "TiN on ZnTe(110)", "semiconductor": "ZnTe", "semiconductor_face": "(110)", "contact": "TiN", "contact_structure": "rock salt", "contact_space_group": "Fm-3m", "spin": "none, so any magnetic order is left out", "terminating_element": null, "segregated_element": null, "method": "Periodic cells of alternating semiconductor and contact, each with two interfaces and its own orientation of the contact, which takes the strain. The learned potential PET-MAD chose each cell's endings and arrangement. Our DFT code then relaxed all but the semiconductor's middle in r²SCAN (PAW, 480 eV). A barrier joins r²SCAN's Fermi level to the bulk's HSE06 band edges through the electrostatic potential in that middle, with spin–orbit coupling in the valence edge. It and the interface energy are means of the cell's two interfaces. The interface energy is against the bulk semiconductor and the strained contact, whose strain energy is the learned potential's, at the chemical potentials given, and against the pure element for any added atoms. A relaxation has settled once its forces are under 0.12 eV/Å and the next step promises under 0.03 eV, or once they are under 0.35 eV/Å and two steps have gained under 0.03 eV.", "check_against_measurements": {"summary": "The calculated electron barriers were compared with 84 published values, for cleanly laid metals and a few silicides on 16 semiconductors, and their difference between two semiconductors under one contact was 0.42 eV off (root mean square), or 0.38 eV without two partly finished cases. Diamond, SiC, GaN and ZnO were then set aside, as their barriers had been 0.6 to 1.2 eV off in separate checks of changing the contact, and on the other eleven it was 0.30 eV off, against 0.58 eV for predicting none, with barriers that were 0.16 eV too low on average, and nearly 0.4 eV on ZnS, ZnTe and CdTe. The difference between two contacts on one III–V crystal was worse than predicting none, and so was that between two nitrides or other such compounds on Si or Ge. On Ge, counting a later comparison, six of the seven contacts that were calculated under 0.35 eV measure 0.49 to 0.60. The ordered alloys, InAs, GaSb, AlSb, AlP, BP, BAs, BeTe, CdSe, the polar faces of CdS, compound contacts on any of these but Si and Ge, hole barriers, interface energies and the effect of changing the face are unchecked.", "properties": {"electron barrier": {"bar": "missed, with an error in a change of 0.42 eV, against a bar of 0.40 and 1.50 for predicting no change, once two partly finished cases are counted", "least_change_taken_as_resolved": "0.45 eV"}}, "failed": {"a barrier's change between two contacts on one III–V crystal": "an error in a change of 0.22 eV, against a bar of 0.40 and 0.17 for predicting no change", "a barrier's change between two nitrides or other such compounds on Si or Ge": "an error in a change of 0.36 eV, against a bar of 0.40 and 0.26 for predicting no change"}}, "notes": ["every interface is clean and at 0 K; the search lets the outer 3 to 4 Å of each crystal mix, which for a reactive metal can take up most or all of the contact, as that may be only 11 Å thick", "the search is short and can miss the lowest arrangement, and the barriers have no image lowering or band bending", "the k-mesh is shifted to leave out the zone's centre, so states at a band's very edge aren't sampled; a negative barrier means that the Fermi level lies in the band, and its size is rough", "VASP supplied the band edges' small steps from the k-mesh to the true extrema, and the spin–orbit shift"], "caution": "Some of these results are doubtful; see the notes after them.", "electron_barrier_eV": 1.47, "hole_barrier_eV": 0.48, "hse06_band_gap_eV": 1.96, "interface_energy_J_per_m2": 1.66, "values_are": "means over the cells", "cells_without_a_result": 0, "barrier_standard_error_eV": 0.22, "barrier_standard_error_is": "from these cells' scatter", "chemical_potentials_against_the_elements_eV": {"Zn": -0.57, "Te": -0.57, "Ti": -1.95, "N": -1.95}, "cells": [{"contact_face": "(100)", "contact_strains_percent": [2.2, -3.7], "area_angstrom2": 52.9, "formula": "N42Te26Ti42Zn24", "electron_barrier_eV": 1.91, "hole_barrier_eV": 0.05, "interface_energy_J_per_m2": 1.55, "k_mesh": [4, 4, 1], "largest_force_eV_per_angstrom": 0.119, "relaxation_settled": true, "thickest_mixed_layer_angstrom": 0.0, "contact_atoms": 84, "contact_atoms_over_3.6_angstrom_from_the_semiconductors": 70, "structure_from_the_learned_potential": {"lattice_angstrom": [[0.0, 6.115, 0.0], [-8.647, 0.0, 0.0], [-1.466, 0.0, 44.112]], "species": ["N", "N", "N", "Ti", "N", "Ti", "Ti", "Ti", "N", "N", "Ti", "Ti", "Ti", "Ti", "Ti", "Ti", "N", "N", "N", "N", "N", "Ti", "Ti", "N", "Te", "Te", "Zn", "Te", "Te", "Zn", "Zn", "Zn", "Zn", "Te", "Te", "Te", "Te", "Zn", "Zn", "Te", "Te", "Zn", "Zn", "Te", "Te", "Zn", "Zn", "Te", "Te", "Zn", "Zn", "Te", "Te", "Zn", "Zn", "Te", "Te", "Zn", "Zn", "Te", "Te", "Zn", "Zn", "Zn", "Te", "Te", "Zn", "Te", "Zn", "Zn", "Te", "Zn", "Te", "Te", "N", "Ti", "Ti", "N", "N", "N", "N", "N", "Ti", "Ti", "Ti", "Ti", "Ti", "Ti", "N", "N", "Ti", "Ti", "Ti", "N", "Ti", "N", "N", "N", "N", "N", "N", "N", "N", "N", "Ti", "Ti", "Ti", "Ti", "Ti", "Ti", "N", "N", "N", "N", "N", "N", "Ti", "Ti", "Ti", "Ti", "Ti", "Ti", "N", "N", "N", "N", "N", "N", "Ti", "Ti", "Ti", "Ti", "Ti", "Ti"], "cartesian_positions_angstrom": [[-4.308, 4.816, -16.741], [-1.418, 4.818, -16.709], [-7.196, 4.818, -16.706], [-5.763, 0.253, -16.747], [-4.307, 1.763, -16.702], [-2.855, 0.252, -16.749], [-2.853, 3.272, -16.745], [-5.766, 3.271, -16.742], [-1.426, 1.762, -16.675], [-7.19, 1.762, -16.674], [-8.632, 0.263, -16.72], [-8.633, 3.261, -16.717], [-4.307, 4.814, -14.771], [-1.43, 4.819, -14.708], [-7.186, 4.819, -14.705], [-4.309, 1.764, -14.671], [-2.882, 0.205, -14.631], [-5.732, 0.207, -14.628], [-5.734, 3.32, -14.602], [-2.88, 3.322, -14.606], [-8.631, 0.224, -14.575], [-1.443, 1.765, -14.529], [-7.177, 1.764, -14.525], [-8.632, 3.301, -14.527], [-2.0, 1.458, -11.765], [-6.666, 1.451, -11.759], [-4.333, 0.45, -11.295], [-8.653, 4.747, -9.86], [-4.328, 4.526, -9.682], [-2.018, 3.141, -9.683], [-6.638, 3.143, -9.684], [-0.002, 6.067, -7.621], [-4.326, 0.016, -7.565], [-6.496, 1.534, -7.556], [-2.156, 1.531, -7.555], [-4.324, 4.586, -5.405], [0.0, 4.586, -5.405], [-2.162, 3.057, -5.405], [-6.486, 3.057, -5.405], [-2.162, 1.529, -3.243], [-6.486, 1.529, -3.243], [0.0, 0.0, -3.243], [-4.324, 0.0, -3.243], [0.0, 4.586, -1.081], [-4.324, 4.586, -1.081], [-6.486, 3.057, -1.081], [-2.162, 3.057, -1.081], [-6.486, 1.529, 1.081], [-2.162, 1.529, 1.081], [-4.324, 0.0, 1.081], [0.0, 0.0, 1.081], [-4.324, 4.586, 3.243], [0.0, 4.586, 3.243], [-2.162, 3.057, 3.243], [-6.486, 3.057, 3.243], [-2.162, 1.529, 5.405], [-6.486, 1.529, 5.405], [0.0, 0.0, 5.405], [-4.324, 0.0, 5.405], [-0.001, 4.58, 7.553], [-4.324, 4.593, 7.566], [-2.171, 3.056, 7.578], [-6.477, 3.057, 7.578], [-0.0, 0.009, 9.716], [-6.477, 1.524, 9.719], [-2.172, 1.524, 9.721], [-4.324, 6.06, 9.792], [-0.003, 4.521, 11.832], [-2.308, 3.135, 11.847], [-6.347, 3.133, 11.846], [-4.328, 4.733, 12.024], [-0.005, 0.438, 13.454], [-2.332, 1.448, 13.92], [-6.321, 1.445, 13.918], [-4.334, 3.3, 16.681], [-2.879, 1.765, 16.687], [-5.793, 1.765, 16.686], [-4.334, 0.224, 16.732], [-7.231, 3.32, 16.759], [-1.439, 3.32, 16.762], [-7.233, 0.206, 16.787], [-1.437, 0.207, 16.789], [-0.013, 1.766, 16.826], [-5.78, 4.818, 16.867], [-2.89, 4.818, 16.868], [-0.011, 4.815, 16.928], [-4.337, 3.26, 18.874], [-4.336, 0.261, 18.877], [-2.893, 1.761, 18.833], [-5.777, 1.761, 18.831], [-1.468, 3.271, 18.903], [-7.205, 3.27, 18.901], [-7.207, 0.251, 18.905], [-0.012, 1.763, 18.858], [-1.466, 0.251, 18.907], [-5.77, 4.817, 18.864], [-2.901, 4.817, 18.866], [-0.011, 4.815, 18.897], [-7.216, 0.233, 21.027], [-4.334, 0.234, 21.015], [-1.454, 0.233, 21.031], [-7.216, 3.289, 21.025], [-4.334, 3.289, 21.011], [-1.454, 3.289, 21.028], [-5.775, 1.762, 20.977], [-2.896, 1.762, 20.978], [-0.013, 1.762, 20.983], [-5.776, 4.82, 20.975], [-2.896, 4.82, 20.977], [-0.013, 4.82, 20.995], [-5.774, 4.818, 23.126], [-2.892, 4.818, 23.134], [-0.011, 4.818, 23.143], [-5.774, 1.762, 23.13], [-2.892, 1.762, 23.134], [-0.01, 1.762, 23.138], [-4.334, 0.233, 23.132], [-1.453, 0.233, 23.141], [-7.217, 0.232, 23.136], [-4.334, 3.292, 23.131], [-1.453, 3.292, 23.141], [-7.217, 3.293, 23.136], [-4.332, 3.29, 25.241], [-1.451, 3.29, 25.258], [-7.217, 3.29, 25.245], [-4.332, 0.234, 25.239], [-1.451, 0.235, 25.255], [-7.217, 0.234, 25.242], [-2.892, 4.821, 25.295], [-0.012, 4.821, 25.298], [-5.775, 4.821, 25.277], [-2.892, 1.764, 25.293], [-0.013, 1.764, 25.295], [-5.776, 1.764, 25.289]]}, "structure_relaxed_in_r2scan": {"lattice_angstrom": [[0.0, 6.115, 0.0], [-8.647, 0.0, 0.0], [-1.467, -0.002, 44.104]], "species": ["N", "N", "N", "Ti", "N", "Ti", "Ti", "Ti", "N", "N", "Ti", "Ti", "Ti", "Ti", "Ti", "Ti", "N", "N", "N", "N", "N", "Ti", "Ti", "N", "Te", "Te", "Zn", "Te", "Te", "Zn", "Zn", "Zn", "Zn", "Te", "Te", "Te", "Te", "Zn", "Zn", "Te", "Te", "Zn", "Zn", "Te", "Te", "Zn", "Zn", "Te", "Te", "Zn", "Zn", "Te", "Te", "Zn", "Zn", "Te", "Te", "Zn", "Zn", "Te", "Te", "Zn", "Zn", "Zn", "Te", "Te", "Zn", "Te", "Zn", "Zn", "Te", "Zn", "Te", "Te", "N", "Ti", "Ti", "N", "N", "N", "N", "N", "Ti", "Ti", "Ti", "Ti", "Ti", "Ti", "N", "N", "Ti", "Ti", "Ti", "N", "Ti", "N", "N", "N", "N", "N", "N", "N", "N", "N", "Ti", "Ti", "Ti", "Ti", "Ti", "Ti", "N", "N", "N", "N", "N", "N", "Ti", "Ti", "Ti", "Ti", "Ti", "Ti", "N", "N", "N", "N", "N", "N", "Ti", "Ti", "Ti", "Ti", "Ti", "Ti"], "cartesian_positions_angstrom": [[-4.309, 4.823, -16.706], [-1.419, 4.821, -16.687], [-7.196, 4.82, -16.689], [-5.771, 0.256, -16.726], [-4.309, 1.765, -16.679], [-2.847, 0.256, -16.725], [-2.848, 3.276, -16.728], [-5.77, 3.276, -16.726], [-1.426, 1.766, -16.677], [-7.19, 1.766, -16.674], [-8.631, 0.265, -16.707], [-8.632, 3.257, -16.689], [-4.308, 4.816, -14.723], [-1.431, 4.824, -14.681], [-7.186, 4.823, -14.681], [-4.307, 1.768, -14.639], [-2.88, 0.206, -14.628], [-5.736, 0.208, -14.626], [-5.738, 3.324, -14.608], [-2.878, 3.325, -14.614], [-8.633, 0.228, -14.598], [-1.443, 1.766, -14.504], [-7.177, 1.766, -14.503], [-8.632, 3.303, -14.528], [-1.997, 1.436, -11.754], [-6.666, 1.432, -11.748], [-4.331, 0.466, -11.299], [-8.652, 4.729, -9.896], [-4.327, 4.525, -9.709], [-2.025, 3.139, -9.674], [-6.63, 3.141, -9.674], [-0.002, 6.052, -7.63], [-4.326, 0.016, -7.557], [-6.502, 1.526, -7.567], [-2.15, 1.525, -7.567], [-4.324, 4.586, -5.405], [0.0, 4.586, -5.405], [-2.162, 3.057, -5.405], [-6.486, 3.057, -5.405], [-2.162, 1.529, -3.243], [-6.486, 1.529, -3.243], [0.0, 0.0, -3.243], [-4.324, 0.0, -3.243], [0.0, 4.586, -1.081], [-4.324, 4.586, -1.081], [-6.486, 3.057, -1.081], [-2.162, 3.057, -1.081], [-6.486, 1.529, 1.081], [-2.162, 1.529, 1.081], [-4.324, 0.0, 1.081], [0.0, 0.0, 1.081], [-4.324, 4.586, 3.243], [0.0, 4.586, 3.243], [-2.162, 3.057, 3.243], [-6.486, 3.057, 3.243], [-2.162, 1.529, 5.405], [-6.486, 1.529, 5.405], [0.0, 0.0, 5.405], [-4.324, 0.0, 5.405], [-0.001, 4.58, 7.565], [-4.324, 4.59, 7.58], [-2.171, 3.055, 7.572], [-6.478, 3.055, 7.572], [-0.001, 0.01, 9.714], [-6.475, 1.522, 9.732], [-2.175, 1.522, 9.732], [-4.325, 6.055, 9.801], [-0.003, 4.522, 11.868], [-2.304, 3.137, 11.839], [-6.35, 3.136, 11.84], [-4.327, 4.725, 12.058], [-0.004, 0.46, 13.461], [-2.337, 1.432, 13.915], [-6.318, 1.429, 13.914], [-4.334, 3.3, 16.692], [-2.878, 1.764, 16.667], [-5.791, 1.764, 16.67], [-4.333, 0.226, 16.76], [-7.228, 3.323, 16.771], [-1.441, 3.322, 16.774], [-7.23, 0.205, 16.789], [-1.439, 0.204, 16.79], [-0.012, 1.766, 16.799], [-5.78, 4.821, 16.844], [-2.888, 4.822, 16.843], [-0.01, 4.814, 16.886], [-4.335, 3.255, 18.853], [-4.335, 0.263, 18.871], [-2.892, 1.764, 18.839], [-5.776, 1.764, 18.836], [-1.471, 3.274, 18.891], [-7.198, 3.274, 18.89], [-7.196, 0.254, 18.889], [-0.01, 1.763, 18.841], [-1.472, 0.255, 18.888], [-5.77, 4.818, 18.851], [-2.899, 4.819, 18.849], [-0.01, 4.821, 18.868], [-7.216, 0.233, 21.01], [-4.334, 0.234, 21.004], [-1.453, 0.232, 21.011], [-7.215, 3.292, 21.008], [-4.334, 3.291, 21.003], [-1.453, 3.294, 21.007], [-5.78, 1.763, 21.01], [-2.888, 1.762, 21.018], [-0.011, 1.762, 20.996], [-5.776, 4.822, 20.981], [-2.892, 4.821, 20.979], [-0.01, 4.819, 21.013], [-5.775, 4.82, 23.122], [-2.893, 4.819, 23.133], [-0.012, 4.82, 23.145], [-5.775, 1.764, 23.14], [-2.893, 1.764, 23.133], [-0.012, 1.764, 23.127], [-4.334, 0.24, 23.131], [-1.453, 0.24, 23.136], [-7.218, 0.239, 23.134], [-4.334, 3.287, 23.146], [-1.452, 3.287, 23.121], [-7.218, 3.286, 23.133], [-4.333, 3.293, 25.26], [-1.452, 3.29, 25.264], [-7.218, 3.291, 25.258], [-4.333, 0.231, 25.255], [-1.452, 0.234, 25.263], [-7.217, 0.233, 25.256], [-2.894, 4.821, 25.288], [-0.009, 4.822, 25.287], [-5.776, 4.819, 25.254], [-2.899, 1.762, 25.249], [-0.006, 1.762, 25.256], [-5.775, 1.761, 25.272]]}}, {"contact_face": "(110)", "contact_strains_percent": [2.2, 2.2], "area_angstrom2": 52.9, "formula": "N34Te27Ti35Zn23", "electron_barrier_eV": 1.36, "hole_barrier_eV": 0.6, "interface_energy_J_per_m2": 1.61, "k_mesh": [4, 4, 1], "largest_force_eV_per_angstrom": 0.094, "relaxation_settled": true, "thickest_mixed_layer_angstrom": 0.0, "contact_atoms": 69, "contact_atoms_over_3.6_angstrom_from_the_semiconductors": 47, "structure_from_the_learned_potential": {"lattice_angstrom": [[4.324, 6.115, 0.0], [-4.324, 6.115, 0.0], [2.315, 1.731, 42.166]], "species": ["Ti", "Ti", "Ti", "N", "N", "N", "N", "Ti", "Ti", "N", "N", "N", "Ti", "N", "Ti", "Ti", "Ti", "Ti", "N", "Ti", "N", "N", "N", "Ti", "Ti", "Zn", "Te", "Te", "Te", "Te", "Te", "Zn", "Zn", "Zn", "Zn", "Te", "Te", "Te", "Te", "Zn", "Zn", "Te", "Te", "Zn", "Zn", "Te", "Te", "Zn", "Zn", "Te", "Te", "Zn", "Zn", "Te", "Te", "Zn", "Zn", "Te", "Te", "Zn", "Zn", "Zn", "Zn", "Te", "Te", "Te", "Te", "Zn", "Zn", "Zn", "Zn", "Te", "Te", "Te", "Te", "N", "N", "Ti", "Ti", "Ti", "Ti", "Ti", "Ti", "N", "N", "N", "N", "Ti", "Ti", "N", "N", "N", "N", "Ti", "Ti", "N", "N", "N", "N", "Ti", "Ti", "Ti", "Ti", "N", "N", "N", "N", "Ti", "Ti", "Ti", "Ti", "N", "N", "N", "N", "Ti", "Ti", "Ti", "Ti"], "cartesian_positions_angstrom": [[2.012, 2.979, -18.594], [2.01, 6.036, -18.593], [-2.295, 6.042, -18.576], [4.184, 6.044, -18.608], [-0.145, 2.966, -18.606], [-0.138, 9.083, -18.604], [-0.146, 6.055, -18.595], [2.033, 9.094, -18.548], [-0.147, 10.615, -17.164], [1.985, 4.498, -17.124], [-2.281, 4.493, -17.07], [2.025, 7.564, -17.065], [-0.148, 4.516, -17.075], [-2.31, 7.57, -17.061], [-0.145, 1.368, -17.013], [-0.142, 7.66, -17.0], [1.943, 6.03, -15.766], [1.884, 2.987, -15.751], [-0.123, 2.966, -15.731], [-2.264, 5.987, -15.723], [-0.154, 6.07, -15.702], [-0.133, 12.054, -15.665], [-0.125, 9.185, -15.657], [2.183, 9.08, -15.632], [-0.298, 10.602, -14.341], [-0.281, 6.606, -13.718], [-2.141, 4.541, -13.291], [2.238, 6.812, -13.19], [-1.964, 8.533, -13.088], [0.002, 4.715, -9.894], [-0.002, 10.837, -9.875], [2.162, 3.467, -9.247], [-2.163, 3.486, -9.214], [0.0, 6.074, -7.628], [0.0, 12.193, -7.617], [-2.162, 7.62, -7.553], [2.16, 7.617, -7.548], [0.0, 10.701, -5.405], [0.0, 4.586, -5.405], [2.162, 3.057, -5.405], [-2.162, 3.057, -5.405], [-2.162, 7.643, -3.243], [2.162, 7.643, -3.243], [-4.324, 6.115, -3.243], [0.0, 6.115, -3.243], [0.0, 10.701, -1.081], [0.0, 4.586, -1.081], [-2.162, 9.172, -1.081], [-2.162, 3.057, -1.081], [-2.162, 7.643, 1.081], [2.162, 7.643, 1.081], [-4.324, 6.115, 1.081], [0.0, 6.115, 1.081], [0.0, 10.701, 3.243], [0.0, 4.586, 3.243], [-2.162, 9.172, 3.243], [-2.162, 3.057, 3.243], [-2.162, 7.643, 5.405], [2.162, 7.643, 5.405], [-4.324, 6.115, 5.405], [0.0, 6.115, 5.405], [-2.16, 9.189, 7.542], [2.164, 9.189, 7.542], [0.002, 4.6, 7.591], [0.001, 10.715, 7.592], [-2.159, 7.637, 9.674], [2.166, 7.638, 9.674], [0.004, 6.138, 9.765], [0.004, 0.023, 9.765], [2.166, 3.143, 11.721], [-2.157, 3.143, 11.721], [0.006, 4.618, 11.945], [0.005, 10.732, 11.945], [-2.148, 7.71, 13.872], [2.181, 7.711, 13.872], [-2.151, 4.703, 14.866], [2.173, 4.703, 14.866], [0.003, 10.846, 14.871], [-0.001, 4.728, 14.872], [2.17, 3.216, 16.123], [-2.156, 3.215, 16.125], [2.168, 6.175, 16.165], [-2.154, 6.176, 16.166], [0.009, 9.388, 16.186], [0.009, 3.272, 16.186], [0.007, 6.151, 16.202], [0.007, 0.037, 16.204], [0.008, 1.655, 17.53], [0.008, 7.769, 17.53], [-2.153, 7.77, 17.6], [2.17, 7.77, 17.6], [2.171, 4.712, 17.686], [-2.153, 4.713, 17.687], [0.008, 4.71, 17.748], [0.009, 10.824, 17.748], [0.009, 9.265, 19.135], [0.009, 0.155, 19.137], [0.009, 3.152, 19.136], [0.008, 6.27, 19.138], [-2.153, 6.257, 19.137], [2.169, 3.173, 19.128], [2.169, 6.257, 19.138], [-2.154, 3.172, 19.129], [2.171, 4.708, 20.615], [2.171, 7.773, 20.62], [-2.152, 4.71, 20.614], [-2.152, 7.769, 20.618], [0.007, 1.654, 20.6], [0.009, 4.712, 20.616], [0.01, 7.769, 20.603], [0.007, 10.825, 20.614], [0.016, 6.236, 22.101], [0.01, 9.292, 22.096], [0.004, 0.124, 22.09], [0.01, 3.187, 22.099], [-2.153, 3.181, 22.102], [-2.152, 6.239, 22.094], [2.169, 3.182, 22.096], [2.167, 6.241, 22.08]]}, "structure_relaxed_in_r2scan": {"lattice_angstrom": [[4.324, 6.115, 0.0], [-4.324, 6.115, 0.0], [2.307, 1.722, 42.154]], "species": ["Ti", "Ti", "Ti", "N", "N", "N", "N", "Ti", "Ti", "N", "N", "N", "Ti", "N", "Ti", "Ti", "Ti", "Ti", "N", "Ti", "N", "N", "N", "Ti", "Ti", "Zn", "Te", "Te", "Te", "Te", "Te", "Zn", "Zn", "Zn", "Zn", "Te", "Te", "Te", "Te", "Zn", "Zn", "Te", "Te", "Zn", "Zn", "Te", "Te", "Zn", "Zn", "Te", "Te", "Zn", "Zn", "Te", "Te", "Zn", "Zn", "Te", "Te", "Zn", "Zn", "Zn", "Zn", "Te", "Te", "Te", "Te", "Zn", "Zn", "Zn", "Zn", "Te", "Te", "Te", "Te", "N", "N", "Ti", "Ti", "Ti", "Ti", "Ti", "Ti", "N", "N", "N", "N", "Ti", "Ti", "N", "N", "N", "N", "Ti", "Ti", "N", "N", "N", "N", "Ti", "Ti", "Ti", "Ti", "N", "N", "N", "N", "Ti", "Ti", "Ti", "Ti", "N", "N", "N", "N", "Ti", "Ti", "Ti", "Ti"], "cartesian_positions_angstrom": [[2.012, 2.992, -18.589], [2.003, 6.033, -18.598], [-2.268, 6.041, -18.572], [4.191, 6.055, -18.616], [-0.139, 2.979, -18.624], [-0.132, 9.089, -18.616], [-0.14, 6.055, -18.614], [2.049, 9.106, -18.55], [-0.101, 10.621, -17.192], [2.001, 4.51, -17.129], [-2.28, 4.508, -17.076], [2.036, 7.555, -17.058], [-0.152, 4.509, -17.094], [-2.3, 7.581, -17.061], [-0.14, 1.379, -17.012], [-0.148, 7.659, -17.022], [1.927, 6.027, -15.757], [1.868, 2.997, -15.76], [-0.127, 2.968, -15.76], [-2.239, 6.005, -15.715], [-0.139, 6.081, -15.725], [-0.138, 12.034, -15.689], [-0.126, 9.208, -15.686], [2.188, 9.099, -15.681], [-0.294, 10.596, -14.363], [-0.272, 6.611, -13.715], [-2.135, 4.493, -13.3], [2.248, 6.802, -13.186], [-2.011, 8.524, -13.122], [-0.008, 4.708, -9.878], [-0.013, 10.821, -9.87], [2.151, 3.443, -9.238], [-2.171, 3.469, -9.198], [-0.006, 6.06, -7.628], [-0.007, 12.177, -7.624], [-2.168, 7.608, -7.538], [2.155, 7.607, -7.533], [0.0, 10.701, -5.405], [0.0, 4.586, -5.405], [2.162, 3.057, -5.405], [-2.162, 3.057, -5.405], [-2.162, 7.643, -3.243], [2.162, 7.643, -3.243], [-4.324, 6.115, -3.243], [0.0, 6.115, -3.243], [0.0, 10.701, -1.081], [0.0, 4.586, -1.081], [-2.162, 9.172, -1.081], [-2.162, 3.057, -1.081], [-2.162, 7.643, 1.081], [2.162, 7.643, 1.081], [-4.324, 6.115, 1.081], [0.0, 6.115, 1.081], [0.0, 10.701, 3.243], [0.0, 4.586, 3.243], [-2.162, 9.172, 3.243], [-2.162, 3.057, 3.243], [-2.162, 7.643, 5.405], [2.162, 7.643, 5.405], [-4.324, 6.115, 5.405], [0.0, 6.115, 5.405], [-2.159, 9.185, 7.544], [2.164, 9.186, 7.544], [0.003, 4.6, 7.589], [0.002, 10.715, 7.59], [-2.157, 7.64, 9.68], [2.167, 7.641, 9.68], [0.005, 6.138, 9.765], [0.005, 0.024, 9.766], [2.171, 3.148, 11.73], [-2.154, 3.151, 11.728], [0.009, 4.623, 11.95], [0.008, 10.739, 11.95], [-2.159, 7.706, 13.876], [2.171, 7.707, 13.874], [-2.151, 4.7, 14.887], [2.178, 4.698, 14.882], [-0.007, 10.856, 14.872], [0.02, 4.736, 14.872], [2.174, 3.214, 16.109], [-2.156, 3.217, 16.101], [2.164, 6.176, 16.176], [-2.146, 6.168, 16.172], [0.008, 9.401, 16.196], [0.01, 3.284, 16.194], [0.008, 6.145, 16.212], [0.009, 0.029, 16.215], [0.008, 1.658, 17.54], [0.012, 7.763, 17.537], [-2.152, 7.767, 17.605], [2.172, 7.771, 17.606], [2.173, 4.714, 17.672], [-2.15, 4.716, 17.671], [0.015, 4.707, 17.752], [0.006, 10.82, 17.756], [0.01, 9.273, 19.128], [0.012, 0.148, 19.123], [0.009, 3.156, 19.128], [0.01, 6.262, 19.128], [-2.154, 6.254, 19.149], [2.17, 3.175, 19.123], [2.174, 6.255, 19.137], [-2.152, 3.174, 19.125], [2.17, 4.708, 20.608], [2.171, 7.774, 20.61], [-2.152, 4.706, 20.602], [-2.15, 7.776, 20.606], [0.007, 1.654, 20.562], [0.015, 4.706, 20.615], [0.012, 7.779, 20.562], [0.003, 10.83, 20.618], [0.015, 6.241, 22.091], [0.006, 9.289, 22.083], [0.005, 0.128, 22.082], [0.009, 3.184, 22.088], [-2.151, 3.196, 22.08], [-2.147, 6.23, 22.059], [2.17, 3.171, 22.08], [2.163, 6.235, 22.043]]}}, {"contact_face": "(110)", "contact_strains_percent": [2.2, 2.2], "area_angstrom2": 79.3, "formula": "N47Te37Ti50Zn33", "electron_barrier_eV": 1.16, "hole_barrier_eV": 0.8, "interface_energy_J_per_m2": 1.81, "rough_electron_barriers_at_the_semiconductors_upper_and_lower_faces_from_the_field_in_its_middle_eV": [1.05, 1.27], "k_mesh": [4, 4, 1], "largest_force_eV_per_angstrom": 0.076, "relaxation_settled": true, "thickest_mixed_layer_angstrom": 0.0, "contact_atoms": 97, "contact_atoms_over_3.6_angstrom_from_the_semiconductors": 68, "structure_from_the_learned_potential": {"lattice_angstrom": [[4.324, 6.115, 0.0], [-8.647, 6.115, 0.0], [1.498, 0.994, 39.062]], "species": ["Ti", "N", "N", "Ti", "Ti", "N", "Ti", "N", "N", "Ti", "N", "Ti", "Ti", "Ti", "Ti", "Ti", "N", "Ti", "Ti", "N", "N", "N", "N", "N", "Ti", "Ti", "N", "N", "Ti", "Ti", "Te", "Zn", "Te", "Te", "Te", "Te", "Te", "Zn", "Zn", "Zn", "Zn", "Zn", "Zn", "Te", "Te", "Te", "Te", "Te", "Te", "Zn", "Zn", "Zn", "Te", "Te", "Te", "Zn", "Zn", "Zn", "Te", "Te", "Te", "Zn", "Zn", "Zn", "Te", "Te", "Te", "Zn", "Zn", "Zn", "Te", "Te", "Te", "Zn", "Zn", "Zn", "Te", "Te", "Te", "Zn", "Zn", "Zn", "Zn", "Te", "Te", "Te", "Zn", "Zn", "Zn", "Te", "Zn", "Zn", "Te", "Te", "Te", "Zn", "Te", "Zn", "Te", "Te", "Ti", "Ti", "N", "N", "N", "Ti", "Ti", "N", "N", "N", "Ti", "Ti", "Ti", "Ti", "Ti", "N", "N", "N", "Ti", "N", "N", "Ti", "N", "Ti", "N", "Ti", "Ti", "N", "N", "Ti", "Ti", "N", "N", "N", "N", "N", "N", "Ti", "Ti", "Ti", "Ti", "Ti", "Ti", "N", "N", "N", "N", "N", "N", "Ti", "Ti", "Ti", "Ti", "Ti", "Ti", "N", "N", "N", "N", "N", "N", "Ti", "Ti", "Ti", "Ti", "Ti", "Ti"], "cartesian_positions_angstrom": [[-2.892, 2.938, -16.199], [-2.135, 10.101, -16.24], [-3.554, 5.019, -16.231], [-7.15, 6.078, -16.181], [-1.385, 8.029, -16.147], [-0.654, 6.01, -16.156], [-4.306, 7.07, -16.127], [-5.042, 9.09, -16.158], [2.194, 7.016, -16.132], [-0.028, 3.973, -16.085], [0.748, 1.974, -16.125], [2.968, 5.014, -16.086], [-3.488, 9.673, -14.853], [-0.745, 1.416, -14.784], [-6.497, 8.7, -14.778], [-2.157, 5.478, -14.781], [1.478, 4.464, -14.765], [-5.006, 4.519, -14.75], [0.79, 6.381, -14.702], [-1.478, 3.457, -14.696], [-4.232, 11.643, -14.684], [-5.741, 6.513, -14.674], [-2.876, 7.568, -14.656], [0.049, 8.588, -14.642], [-2.868, 3.184, -13.393], [-1.544, 8.304, -13.362], [-3.541, 4.996, -13.338], [-2.179, 10.137, -13.34], [-7.166, 5.822, -13.331], [-4.198, 6.811, -13.275], [2.378, 6.99, -12.285], [-0.439, 5.909, -12.261], [-6.387, 8.146, -12.02], [-2.521, 7.346, -11.109], [-4.231, 10.908, -9.892], [-0.034, 4.597, -9.877], [-4.443, 4.553, -9.852], [2.286, 3.309, -9.613], [-2.26, 9.312, -9.341], [-2.261, 3.333, -9.321], [-4.368, 6.021, -7.638], [-8.58, 6.101, -7.615], [-0.025, 6.092, -7.61], [-6.452, 7.693, -7.619], [2.17, 7.581, -7.552], [-2.204, 7.555, -7.42], [-4.324, 4.586, -5.405], [-4.324, 10.701, -5.405], [0.0, 4.586, -5.405], [-2.162, 9.172, -5.405], [-6.486, 9.172, -5.405], [-2.162, 3.057, -5.405], [-2.162, 7.643, -3.243], [-6.486, 7.643, -3.243], [-2.162, 1.529, -3.243], [-4.324, 6.115, -3.243], [-8.647, 6.115, -3.243], [0.0, 6.115, -3.243], [-4.324, 4.586, -1.081], [-4.324, 10.701, -1.081], [0.0, 4.586, -1.081], [-2.162, 9.172, -1.081], [-6.486, 9.172, -1.081], [-2.162, 3.057, -1.081], [-2.162, 7.643, 1.081], [-6.486, 7.643, 1.081], [-2.162, 1.529, 1.081], [-4.324, 6.115, 1.081], [-8.647, 6.115, 1.081], [0.0, 6.115, 1.081], [-4.324, 4.586, 3.243], [-4.324, 10.701, 3.243], [0.0, 4.586, 3.243], [-2.162, 9.172, 3.243], [-6.486, 9.172, 3.243], [-2.162, 3.057, 3.243], [-2.162, 7.643, 5.405], [-6.486, 7.643, 5.405], [-2.162, 1.529, 5.405], [-4.324, 6.115, 5.405], [-8.647, 6.115, 5.405], [0.0, 6.115, 5.405], [-2.155, 3.081, 7.51], [-4.327, 4.563, 7.547], [0.004, 4.562, 7.55], [-4.32, 10.695, 7.581], [-2.17, 9.11, 7.611], [-6.478, 9.153, 7.619], [-4.159, 6.446, 9.3], [2.07, 7.646, 9.627], [-0.056, 0.062, 9.664], [-0.116, 6.136, 9.661], [-6.437, 7.569, 9.857], [-2.103, 7.818, 9.885], [0.098, 4.296, 11.65], [-2.511, 2.886, 11.878], [-4.727, 10.972, 11.914], [-6.408, 8.892, 12.15], [-5.48, 4.966, 13.138], [-2.246, 6.33, 13.23], [-1.307, 3.791, 14.049], [1.52, 5.064, 14.056], [-6.414, 9.127, 14.102], [-0.583, 1.885, 14.106], [0.866, 6.988, 14.111], [0.111, 8.788, 14.108], [-8.535, 6.226, 14.162], [-2.819, 3.441, 15.394], [3.019, 5.49, 15.416], [0.099, 4.479, 15.409], [0.866, 2.46, 15.438], [-5.06, 9.353, 15.456], [-3.573, 5.655, 15.47], [2.262, 7.514, 15.5], [-0.613, 6.513, 15.499], [-1.29, 8.567, 15.523], [-7.178, 6.506, 15.547], [-4.267, 7.543, 15.603], [-2.034, 10.555, 15.615], [-3.519, 10.052, 16.927], [-2.104, 6.012, 16.916], [-2.754, 8.057, 16.891], [-4.959, 4.989, 16.931], [-5.741, 6.987, 16.926], [-6.369, 9.054, 16.953], [-1.368, 3.984, 16.907], [1.536, 4.999, 16.93], [-0.624, 1.935, 17.0], [0.817, 7.018, 16.997], [0.135, 9.065, 16.97], [-4.257, 12.094, 16.998], [-7.13, 6.504, 18.463], [-2.77, 3.463, 18.442], [2.954, 5.482, 18.46], [-4.229, 7.529, 18.452], [-1.34, 8.552, 18.447], [0.086, 4.469, 18.43], [-3.525, 5.502, 18.406], [0.808, 2.428, 18.449], [-2.079, 10.589, 18.452], [-0.649, 6.508, 18.421], [2.25, 7.529, 18.458], [-4.934, 9.566, 18.442], [-3.524, 10.07, 19.92], [0.816, 7.016, 19.924], [-6.396, 9.058, 19.925], [-4.952, 4.984, 19.913], [-2.07, 6.002, 19.911], [-0.625, 1.922, 19.934], [0.095, 9.06, 19.914], [-4.242, 12.112, 19.925], [-2.792, 8.04, 19.923], [-1.355, 3.964, 19.915], [1.527, 4.978, 19.918], [-5.682, 7.024, 19.926], [-4.217, 7.539, 21.39], [0.081, 4.464, 21.4], [-7.112, 6.518, 21.404], [-1.346, 8.547, 21.404], [-2.805, 3.438, 21.39], [2.966, 5.487, 21.41], [-0.604, 6.511, 21.397], [-4.971, 9.576, 21.41], [-3.514, 5.493, 21.392], [2.268, 7.516, 21.443], [0.815, 2.434, 21.424], [-2.106, 10.587, 21.373]]}, "structure_relaxed_in_r2scan": {"lattice_angstrom": [[4.324, 6.115, 0.0], [-8.647, 6.115, 0.0], [1.493, 0.993, 39.084]], "species": ["Ti", "N", "N", "Ti", "Ti", "N", "Ti", "N", "N", "Ti", "N", "Ti", "Ti", "Ti", "Ti", "Ti", "N", "Ti", "Ti", "N", "N", "N", "N", "N", "Ti", "Ti", "N", "N", "Ti", "Ti", "Te", "Zn", "Te", "Te", "Te", "Te", "Te", "Zn", "Zn", "Zn", "Zn", "Zn", "Zn", "Te", "Te", "Te", "Te", "Te", "Te", "Zn", "Zn", "Zn", "Te", "Te", "Te", "Zn", "Zn", "Zn", "Te", "Te", "Te", "Zn", "Zn", "Zn", "Te", "Te", "Te", "Zn", "Zn", "Zn", "Te", "Te", "Te", "Zn", "Zn", "Zn", "Te", "Te", "Te", "Zn", "Zn", "Zn", "Zn", "Te", "Te", "Te", "Zn", "Zn", "Zn", "Te", "Zn", "Zn", "Te", "Te", "Te", "Zn", "Te", "Zn", "Te", "Te", "Ti", "Ti", "N", "N", "N", "Ti", "Ti", "N", "N", "N", "Ti", "Ti", "Ti", "Ti", "Ti", "N", "N", "N", "Ti", "N", "N", "Ti", "N", "Ti", "N", "Ti", "Ti", "N", "N", "Ti", "Ti", "N", "N", "N", "N", "N", "N", "Ti", "Ti", "Ti", "Ti", "Ti", "Ti", "N", "N", "N", "N", "N", "N", "Ti", "Ti", "Ti", "Ti", "Ti", "Ti", "N", "N", "N", "N", "N", "N", "Ti", "Ti", "Ti", "Ti", "Ti", "Ti"], "cartesian_positions_angstrom": [[-2.921, 2.981, -16.212], [-2.136, 10.11, -16.249], [-3.558, 5.023, -16.248], [-7.115, 6.058, -16.221], [-1.39, 8.074, -16.196], [-0.662, 6.022, -16.174], [-4.292, 7.048, -16.142], [-5.032, 9.09, -16.18], [2.201, 7.029, -16.135], [-0.04, 3.966, -16.117], [0.756, 1.97, -16.149], [2.985, 5.019, -16.129], [-3.508, 9.687, -14.852], [-0.736, 1.436, -14.805], [-6.496, 8.724, -14.804], [-2.151, 5.478, -14.811], [1.475, 4.477, -14.801], [-5.01, 4.532, -14.725], [0.797, 6.353, -14.748], [-1.474, 3.455, -14.721], [-4.231, 11.657, -14.725], [-5.739, 6.537, -14.689], [-2.863, 7.58, -14.673], [0.043, 8.584, -14.665], [-2.87, 3.192, -13.429], [-1.536, 8.318, -13.4], [-3.527, 5.013, -13.363], [-2.193, 10.145, -13.375], [-7.149, 5.855, -13.394], [-4.192, 6.822, -13.319], [2.327, 7.008, -12.277], [-0.387, 5.946, -12.237], [-6.348, 8.154, -12.044], [-2.482, 7.338, -11.132], [-4.244, 10.888, -9.87], [-0.028, 4.577, -9.874], [-4.439, 4.549, -9.82], [2.289, 3.27, -9.612], [-2.261, 9.3, -9.354], [-2.258, 3.324, -9.308], [-4.363, 6.024, -7.635], [-8.581, 6.085, -7.621], [-0.029, 6.085, -7.627], [-6.455, 7.679, -7.596], [2.17, 7.574, -7.534], [-2.201, 7.554, -7.419], [-4.324, 4.586, -5.405], [-4.324, 10.701, -5.405], [0.0, 4.586, -5.405], [-2.162, 9.172, -5.405], [-6.486, 9.172, -5.405], [-2.162, 3.057, -5.405], [-2.162, 7.643, -3.243], [-6.486, 7.643, -3.243], [-2.162, 1.529, -3.243], [-4.324, 6.115, -3.243], [-8.647, 6.115, -3.243], [0.0, 6.115, -3.243], [-4.324, 4.586, -1.081], [-4.324, 10.701, -1.081], [0.0, 4.586, -1.081], [-2.162, 9.172, -1.081], [-6.486, 9.172, -1.081], [-2.162, 3.057, -1.081], [-2.162, 7.643, 1.081], [-6.486, 7.643, 1.081], [-2.162, 1.529, 1.081], [-4.324, 6.115, 1.081], [-8.647, 6.115, 1.081], [0.0, 6.115, 1.081], [-4.324, 4.586, 3.243], [-4.324, 10.701, 3.243], [0.0, 4.586, 3.243], [-2.162, 9.172, 3.243], [-6.486, 9.172, 3.243], [-2.162, 3.057, 3.243], [-2.162, 7.643, 5.405], [-6.486, 7.643, 5.405], [-2.162, 1.529, 5.405], [-4.324, 6.115, 5.405], [-8.647, 6.115, 5.405], [0.0, 6.115, 5.405], [-2.158, 3.08, 7.52], [-4.338, 4.553, 7.528], [0.003, 4.558, 7.544], [-4.32, 10.693, 7.571], [-2.182, 9.097, 7.616], [-6.479, 9.147, 7.63], [-4.183, 6.446, 9.265], [2.055, 7.631, 9.625], [-0.066, 0.058, 9.672], [-0.13, 6.114, 9.668], [-6.444, 7.574, 9.845], [-2.121, 7.798, 9.877], [0.077, 4.267, 11.656], [-2.449, 2.78, 11.913], [-4.668, 10.955, 11.899], [-6.366, 8.943, 12.139], [-5.436, 4.983, 13.149], [-2.252, 6.34, 13.27], [-1.296, 3.778, 14.076], [1.515, 5.1, 14.063], [-6.396, 9.16, 14.112], [-0.558, 1.878, 14.126], [0.885, 6.983, 14.105], [0.144, 8.798, 14.131], [-8.526, 6.188, 14.189], [-2.811, 3.442, 15.409], [3.024, 5.493, 15.435], [0.102, 4.478, 15.422], [0.912, 2.457, 15.386], [-5.014, 9.36, 15.478], [-3.577, 5.672, 15.52], [2.289, 7.52, 15.49], [-0.627, 6.542, 15.527], [-1.275, 8.583, 15.547], [-7.182, 6.511, 15.572], [-4.248, 7.556, 15.637], [-2.038, 10.525, 15.607], [-3.518, 10.064, 16.948], [-2.096, 6.002, 16.923], [-2.721, 8.059, 16.907], [-4.972, 4.988, 16.921], [-5.76, 7.009, 16.939], [-6.371, 9.065, 16.956], [-1.363, 3.936, 16.924], [1.553, 5.011, 16.918], [-0.625, 1.937, 17.013], [0.829, 7.019, 17.005], [0.184, 9.038, 16.967], [-4.278, 12.146, 17.021], [-7.126, 6.507, 18.463], [-2.767, 3.48, 18.455], [2.961, 5.473, 18.46], [-4.232, 7.536, 18.469], [-1.342, 8.556, 18.461], [0.095, 4.477, 18.437], [-3.518, 5.551, 18.403], [0.817, 2.436, 18.448], [-2.07, 10.588, 18.467], [-0.675, 6.507, 18.429], [2.233, 7.51, 18.497], [-4.898, 9.552, 18.45], [-3.522, 10.079, 19.93], [0.812, 7.023, 19.934], [-6.4, 9.068, 19.927], [-4.944, 4.993, 19.921], [-2.073, 6.0, 19.918], [-0.634, 1.927, 19.94], [0.106, 9.047, 19.909], [-4.222, 12.136, 19.907], [-2.795, 8.036, 19.949], [-1.359, 3.961, 19.927], [1.529, 5.005, 19.906], [-5.706, 7.016, 19.935], [-4.223, 7.554, 21.391], [0.079, 4.466, 21.392], [-7.112, 6.531, 21.406], [-1.35, 8.556, 21.41], [-2.807, 3.438, 21.386], [2.966, 5.492, 21.404], [-0.582, 6.512, 21.374], [-4.982, 9.596, 21.419], [-3.512, 5.501, 21.36], [2.272, 7.501, 21.467], [0.806, 2.439, 21.428], [-2.117, 10.589, 21.371]]}}], "notes_on_the_results": {"notes": ["in cells 2 and 3 the two interfaces together are rich in the semiconductor's anions, as the search could choose among a face's endings and add atoms; a real contact with fewer to draw on could have another barrier", "the chemical potentials given are in the middle of the range that the two crystals allow; the search could add or remove atoms at those, as if from a reservoir, and the interface energy includes what that gained; had the two crystals been their only source, with pure elements left over, the same cells would give about 2.2 J/m², or less if those elements reacted in turn", "the calculated gap is 0.2 to 0.4 eV narrower than the measured one"]}, "run_times": ["structure search with the learned potential PET-MAD, 5 runs (119 to 190 atoms): 664 to 1,258 s each on 16 vCPUs (AMD EPYC).", "r²SCAN relaxation in our DFT code, 3 runs (119 to 167 atoms): 105 to 298 s each on 16 vCPUs (AMD EPYC).", "r²SCAN single point in our DFT code (134 atoms): 816 s on 16 vCPUs (AMD EPYC).", "r²SCAN single point in our DFT code (119 atoms): 185 s on 16 vCPUs (AMD EPYC).", "r²SCAN single point in our DFT code (167 atoms): 180 s on 60 vCPUs (AMD EPYC)."]}